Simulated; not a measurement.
{"formula": "K2TaF7", "space_group": "Pnma", "property": "refractive index and optical absorption", "method": {"name": "r²SCAN by independent particles, moved to HSE06's gap, without excitons, local fields, phonons or spin–orbit coupling", "program": "dft", "known_error": "In our tests on 54 crystals with direct gaps over 1.2 eV, it missed the refractive index measured below the gap by 3% on average, while Abbe numbers were about a quarter too high, and absorption near the edge was often only half the measured."}, "notes": ["The onsets share the error of HSE06's gap. We have no test on such crystals, and in our tests on other compounds of early transition metals HSE06 was usually wider than the measured gap, mostly an edge of absorption, by 0.4 to 1.0 eV.", "The remaining notes are on the crystal's structure and ground state.", "A real form can lie above another if it is made at high pressure or temperature. DFT can also misrank two forms, as r²SCAN puts rutile above anatase, and hcp Co above bcc.", "The gap of a halide in r²SCAN is typically 25 to 35% too narrow, by our tests."], "caution": "Some of these results are doubtful; see the notes after them.", "structure": {"cell": {"a": 9.538, "b": 5.79, "c": 11.602}, "sites": [["K", "4c", 0.0752, 0.25, 0.1519], ["K", "4c", 0.1286, 0.25, 0.5332], ["Ta", "4c", 0.2627, 0.25, 0.8535], ["F", "4c", 0.3334, 0.25, 0.0149], ["F", "8d", 0.0807, 0.5306, 0.3474], ["F", "8d", 0.1361, 0.0303, 0.9283], ["F", "8d", 0.2147, 0.0446, 0.7265]], "relaxed_in": "r²SCAN", "starting_structure": "a measured one from the Crystallography Open Database"}, "values": {"refractive_index_at_long_wavelengths": 1.46, "electronic_permittivity": 2.12, "refractive_index_at_589_nm": 1.47, "refractive_index_at_589_nm_by_polarisation": {"along a": 1.45, "along b": 1.47, "along c": 1.47}, "birefringence_at_long_wavelengths": 0.018, "birefringence_at_589_nm": 0.019, "abbe_number": 82, "onset_of_direct_absorption_at_1_per_μm_eV": 8.09, "onset_above_band_gap_eV": 0.1, "onset_of_direct_absorption_at_10_per_μm_eV": 8.67, "direct_absorption_at_589_nm_per_μm": 0, "efficiency_of_an_ideal_solar_cell_0.5_μm_thick_by_direct_absorption_percent": 0.0}, "measured": ["Measured on K2TaF7 (P21/c): refractive index 1.414 (single crystal, at 589 nm, least principal value).", "Measured on K2TaF7 (P21/c): refractive index 1.417 (single crystal, at 589 nm, middle principal value).", "Measured on K2TaF7 (P21/c): refractive index 1.418 (single crystal, at 589 nm, greatest principal value)."], "ground_state": {"method": "r²SCAN", "program": "dft", "energy_above_hull_meV_per_atom": 12, "magnetic_order": "none"}, "notes_on_the_results": {"notes": ["Every transition is moved up by 1.57 eV, which makes the least direct gap 7.99 eV, as in HSE06. That is also its band gap.", "The transition across r²SCAN's least direct gap, at Γ, is forbidden or nearly so: its Kane energy 2|p|²/m is under 0.01 eV. The first transition at that point whose mean Kane energy is 1 eV or more lies 0.90 eV higher.", "Some polarisation reaches 1 per μm at 8.02 eV, and at 8.11 eV all of them do, a spread of 0.08 eV. By axis, it is first reached at 8.11 eV along a, 8.02 eV along b and 8.10 eV along c.", "Up to 15 eV, the mean ε₂, smoothed by 0.1 eV, has peaks of 2.7 at 9.6 eV, 3.0 at 12.3 eV and 2.3 at 13.7 eV.", "Spin–orbit coupling, which is left out, narrows the least direct gap by 0.08 eV, and may move the onsets by as much.", "The remaining notes are on the crystal's structure and ground state.", "Its volume ends 7% smaller than in the measured structure from which it began, which is beyond the usual error.", "The crystal lies 12 meV per atom above another structure of this formula, a measured one (COD 1530889) in space group P2_1/c."]}, "run_times": {"this_property": ["HSE06 single point with band energies (40 atoms, 8 k-points, bands at 4 k-points): 57 s on 16 vCPUs (Intel Xeon).", "r²SCAN single point with independent-particle optics (40 atoms, 45 k-points, 320 bands, k·p interpolation between the k-points): 34 s on 16 vCPUs (AMD EPYC).", "r²SCAN single point with independent-particle optics (40 atoms, 45 k-points, 1 k-point for the optics, 108 empty bands): 15 s on 16 vCPUs (AMD EPYC).", "Together these used 28 vCPU-minutes."]}}